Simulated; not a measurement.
{"formula": "V5Mo4Pd", "space_group": "P4/mmm", "property": "electric field gradients and quadrupole couplings", "method": {"name": "r²SCAN", "program": "our DFT code", "known_error": "In our tests on 74 crystals, none a known magnet or with a U, 83 quadrupole couplings lay typically 10% from the measured ones, but small ones can be far off, and in four salts with nearly degenerate d orbitals Fe's Mössbauer splittings were mostly 1.6 to 3 times too large."}, "notes": ["The gradients are for atoms at rest. Vzz is the tensor's principal value of largest size. A coupling is the size of eQVzz/h, for the isotope's tabulated quadrupole moment Q (Stone, IAEA, INDC(NDS)-0833, 2021). A site's number counts its element's sites in the structure's order.", "The gradient at Pd is what is left of large parts that cancel. In our repeats of gradients over 0.3 × 10²¹ V/m² that passed our other checks, our DFT code's and VASP's sizes differed by over a quarter at 3 of 36 sites of Pd and 12 of 55 of Pt.", "The gradients are those of the magnetic state, whose order, uneven filling of the orbitals or slight distortion can give a site a gradient or an asymmetry that the structure's symmetry forbids. Where it makes a site's atoms differ, the largest is given. An NQR line leaves out the hyperfine field of that order, which would split it.", "The remaining notes are on the crystal's structure and ground state.", "r²SCAN can give a metal moments that are too large, or that the real one lacks, and can choose the wrong order."], "caution": "Some of these results are doubtful; see the notes after them.", "values": {"sites": {"V1": {"Vzz_1e21_V_per_m2": 0.03}, "V2": {"Vzz_1e21_V_per_m2": -0.39, "asymmetry": 0.0, "Vzz_axis": "along c (towards a neighbouring V)", "isotope": "51V", "quadrupole_coupling_size_MHz": 0.488, "highest_NQR_line_MHz": 0.105}, "V3": {"Vzz_1e21_V_per_m2": 1.79, "asymmetry": 0.0, "Vzz_axis": "along c", "isotope": "51V", "quadrupole_coupling_size_MHz": 2.25, "highest_NQR_line_MHz": 0.483}, "Mo1": {"Vzz_1e21_V_per_m2": -0.53, "asymmetry": 0.0, "isotope": "95Mo", "quadrupole_coupling_size_MHz": 0.282, "highest_NQR_line_MHz": 0.085}, "Mo2": {"Vzz_1e21_V_per_m2": 3.98, "asymmetry": 0.0, "isotope": "95Mo", "quadrupole_coupling_size_MHz": 2.12, "highest_NQR_line_MHz": 0.635}, "Pd": {"Vzz_1e21_V_per_m2": -4.04, "asymmetry": 0.0, "isotope": "105Pd", "quadrupole_coupling_size_MHz": 64.5, "highest_NQR_line_MHz": 19.4}}}, "structure": {"cell": {"a": 3.07, "c": 15.246}, "sites": [["V", "1a", 0, 0, 0], ["V", "2g", 0, 0, 0.2002], ["V", "2g", 0, 0, 0.3941], ["Mo", "2h", 0.5, 0.5, 0.0998], ["Mo", "2h", 0.5, 0.5, 0.3007], ["Pd", "1d", 0.5, 0.5, 0.5]], "relaxed_in": "r²SCAN", "starting_structure": "a calculated one from the Alexandria database"}, "ground_state": {"method": "r²SCAN", "program": "our DFT code", "energy_above_hull_meV_per_atom": 34, "magnetic_order": "ferromagnetic", "kind_of_order_is_decided_in_this_method": false}, "notes_on_the_results": {"notes": ["At V1, a coarser mesh of k-points changes the gradient by 106%.", "By Löwdin's projections, V1's d orbitals hold 3.91 electrons, and dxy + dx²−y² − (dxz + dyz)/2 − dz² is −0.01, with z along the axis of Vzz; V2's d orbitals hold 3.90 electrons, and dxy + dx²−y² − (dxz + dyz)/2 − dz² is 0.00, with z along the axis of Vzz; V3's d orbitals hold 3.85 electrons, and dxy + dx²−y² − (dxz + dyz)/2 − dz² is +0.08, with z along the axis of Vzz. These counts move charge from anions to cations, so they compare only between sites with like neighbours, and to about 0.03 electron. A positive imbalance makes Vzz more positive, but uneven p orbitals, which aren't counted, often outweigh it.", "At Mo1, Mo2 and Pd, a coarser mesh of k-points may change the gradient by up to a quarter, or by 0.04 × 10²¹ V/m² where it is small.", "At V1 the asymmetry comes out as 0.00, with Vzz along c, and 51V's coupling and highest NQR line as 0.04 and 0.009 MHz. Only Vzz is given as a value, and it shows only that the gradient is near zero, since in a metal so small a one may be mostly the k-mesh's noise.", "The remaining notes are on the crystal's structure and ground state.", "The magnetic order is undecided, since the lowest states are too close to rank with confidence."]}, "run_times": {"this_property": ["Our DFT code, r²SCAN single point with electric field gradients, 2 runs (10 atoms, spin-polarised): 40 s (1,350 k-points) and 63 s (2,888 k-points) on 16 vCPUs (AMD EPYC).", "Our DFT code, r²SCAN single point (10 atoms, 800 k-points, spin-polarised): 40 s on 16 vCPUs (AMD EPYC).", "Together these used 38 vCPU-minutes."]}}